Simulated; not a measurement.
{"material": "SrIr2B2", "space_group": "Fddd (70)", "method": "Plane-wave PAW DFT in our DFT code, on a perfect, fully ordered crystal, which may really be disordered, or stable only at another pressure or temperature. The main method, r²SCAN, relaxed it at 0 K within its space group, and searched its primitive cell for a lower electronic or magnetic state. Its Fermi surface is in r²SCAN, PBEsol, LAK (the meta-GGA of Lebeda, Aschebrock and Kümmel), HSE06 and r²SCAN with spin–orbit coupling, all from that structure and any moments, with no further search. Spin–orbit coupling is left out unless it's named. The interpolated bands were cut into sheets at a row of energies, for a thermal mean at 295 K, and Chambers's formula was summed over the electrons' semiclassical orbits on them, without magnetic breakdown. Except in any section on phonons, the scattering isn't calculated. Every state is assumed to have either the same mean free path λ or the same relaxation time, whose size then cancels from the weak-field Hall coefficient.", "definitions": "The Hall tensor R is that of E = (R B) × J, and is negative for electrons. Its mean is a third of its trace. The Hall density is 1/|eR|, from that mean, and counts the carriers only for a single round pocket. ρλ is the resistivity times an equal path, and its mean is that of the mean conductivity. The Hall mobility is the size of the mean R over the mean resistivity, so in an anisotropic metal it mixes directions. It's left out where the anisotropy is extreme, or puts it above the mobility for every choice of axes. The ballistic conductance is per area of the named plane. x lies along a, y in the plane of a and b, and z at right angles to both.", "tests": "Our tests, as shares of a Hall tensor's largest component (or of 0.5e-10 m³/C, if that is more), for assumed scattering: in the main method, finer meshes and sheets moved about 4,000 metals' tensors at 0 K by a median 0.3%, about one in 100 by over 10%, and the worst by 56%. Our own sum over the triangles stands in for the orbits where the usual sheets failed, where ρλ differs over tenfold between directions, or where the tensors at 0 and 295 K lie very far apart. In PBEsol, VASP with BoltzTraP2 repeated 131 cells of up to 8 atoms within a median 2.5% for equal paths and 5% for equal times, though a tenth were over about 20% off, and the worst 73%. The finer settings moved the mean transverse magnetoresistance at 100 T nm by a median 0.3% of itself and up to 20%, where it's over 0.001%. HSE06's k-mesh is twice as coarse as the others', and neither it nor the phonons' meshes were tested.", "lab_check": "Our Hall coefficients missed their lab check, which was fixed beforehand for equal paths. In 15 nonmagnetic compounds at room temperature, two of them silicides and none an aluminide, the main method's differed from the measured ones by a median 59%, with one sign wrong, and 5 of 14 elements' signs were wrong too. For equal times the compounds' differed by 57%, with no sign wrong. With the phonons' own scattering they differed by 39%, with no sign wrong, in the 14 that gave a value. Most of the measurements are of films or were read off figures, and three doubtful ones were left out. Other studies of three of our worst misses, which we looked for only afterwards, differ from those used by up to tenfold and lie nearer to ours, so these figures may overstate our errors up to twofold.", "series": ["Crystals in Fddd with 4 B, 4 Ir and 2 X in the primitive cell: Hall coefficients"], "doubts": ["Some of these results are doubtful; see the notes after them."], "with_the_phonons'_scattering": "Its phonons weren't calculated, so its stability is unchecked too.", "Hall_coefficient_at_295_K_for_assumed_scattering_1e-10_m3_C": {"r²SCAN": {"equal_mean_free_paths": {"field along a": 24.7, "field along b": 5.21, "field along c": -9.6, "mean": 6.76}, "equal_relaxation_times": {"field along a": 14.8, "field along b": -0.918, "field along c": -15.6, "mean": -0.58}}, "PBEsol": {"equal_mean_free_paths": {"field along a": 23.7, "field along b": 2.4, "field along c": -7.26, "mean": 6.28}, "equal_relaxation_times": {"field along a": 13.8, "field along b": -1.43, "field along c": -13.6, "mean": -0.419}}, "LAK": {"equal_mean_free_paths": {"field along a": 24.4, "field along b": 5.75, "field along c": -10.7, "mean": 6.5}, "equal_relaxation_times": {"field along a": 13.7, "field along b": -1.5, "field along c": -16.5, "mean": -1.44}}, "HSE06": {"equal_mean_free_paths": {"field along a": 28.3, "field along b": 10.1, "field along c": -16.7, "mean": 7.25}, "equal_relaxation_times": {"field along a": 16.5, "field along b": 1.89, "field along c": -19.6, "mean": -0.417}}, "r²SCAN with spin–orbit coupling": {"equal_mean_free_paths": {"field along a": 26.5, "field along b": 7.72, "field along c": -9.95, "mean": 8.08}, "equal_relaxation_times": {"field along a": 17.2, "field along b": 0.716, "field along c": -15.9, "mean": 0.684}}}, "its_mean_for_equal_paths": {"sign": "All 5 methods with a value have it positive, though they share that assumption.", "range_across_methods_1e-10_m3_C": 1.8, "as_percent_of_their_mean_size": 26.0, "equal_times_give_the_opposite_sign_in": ["r²SCAN", "PBEsol", "LAK", "HSE06"]}, "from_that_mean": {"r²SCAN with spin–orbit coupling": {"sign": "as of holes", "Hall_density_1e22_per_cm3": 0.772, "Hall_density_per_atom": 0.118, "Hall_mobility_for_each_nm_of_path_cm2_V_s": 1.9}}, "by_band_in_r²SCAN_for_equal_paths": {"about": "The bands near the Fermi level, upwards in energy, but for those with next to no part. Two that a screw axis sticks together on a face of the zone count as one.", "bands": [{"percent_of_the_conductivity": 54.9, "part_of_the_mean_Hall_coefficient_1e-10_m3_C": 16.4}, {"percent_of_the_conductivity": 32.4, "part_of_the_mean_Hall_coefficient_1e-10_m3_C": -5.04}, {"percent_of_the_conductivity": 12.7, "part_of_the_mean_Hall_coefficient_1e-10_m3_C": -4.59}]}, "magnetoresistance": {"about": "The rise of the resistivity in a field, in % and to no finer than 0.001, for equal paths. It depends only on the field times the path. A mean is over fields and currents along x, y and z. These values have no lab check.", "transverse_mean": {"r²SCAN": {"100 T nm": 1.9, "1000 T nm": 59.0}, "PBEsol": {"100 T nm": 2.1, "1000 T nm": 62.0}, "LAK": {"100 T nm": 1.8, "1000 T nm": 57.0}, "HSE06": {"100 T nm": 1.7, "1000 T nm": 65.0}, "r²SCAN with spin–orbit coupling": {"100 T nm": 1.6, "1000 T nm": 53.0}}, "longitudinal_mean": {"r²SCAN": {"100 T nm": 0.8, "1000 T nm": 14.0}, "PBEsol": {"100 T nm": 0.94, "1000 T nm": 17.0}, "LAK": {"100 T nm": 0.79, "1000 T nm": 13.0}, "HSE06": {"100 T nm": 0.66, "1000 T nm": 12.0}, "r²SCAN with spin–orbit coupling": {"100 T nm": 0.64, "1000 T nm": 12.0}}, "in_r²SCAN_at_100_T_nm": {"field along x": {"current along x": 0.68, "current along y": 0.9, "current along z": 3.2}, "field along y": {"current along x": 0.94, "current along y": 0.52, "current along z": 2.0}, "field along z": {"current along x": 3.0, "current along y": 1.5, "current along z": 1.2}}}, "Fermi_surface": {"r²SCAN": {"rho_lambda_1e-16_ohm_m2": {"along a": 43.4, "along b": 28.5, "along c": 67.0, "mean": 41.1}, "mean_speed_1e5_m_s": 4.74, "ballistic_conductance_1e15_S_m2": {"(001)": 0.119, "(100)": 0.168, "(010)": 0.226, "(110)": 0.188, "(101)": 0.172, "(011)": 0.196, "(111)": 0.184}}, "PBEsol": {"rho_lambda_1e-16_ohm_m2": {"along a": 40.9, "along b": 26.8, "along c": 58.0, "mean": 38.0}, "mean_speed_1e5_m_s": 4.51, "ballistic_conductance_1e15_S_m2": {"(001)": 0.137, "(100)": 0.182, "(010)": 0.243, "(110)": 0.2, "(101)": 0.186, "(011)": 0.211, "(111)": 0.197}}, "LAK": {"rho_lambda_1e-16_ohm_m2": {"along a": 45.5, "along b": 29.5, "along c": 70.5, "mean": 42.8}, "mean_speed_1e5_m_s": 4.86, "ballistic_conductance_1e15_S_m2": {"(001)": 0.114, "(100)": 0.16, "(010)": 0.218, "(110)": 0.18, "(101)": 0.165, "(011)": 0.189, "(111)": 0.177}}, "HSE06": {"rho_lambda_1e-16_ohm_m2": {"along a": 51.9, "along b": 37.9, "along c": 98.3, "mean": 53.7}, "mean_speed_1e5_m_s": 5.17, "ballistic_conductance_1e15_S_m2": {"(001)": 0.0839, "(100)": 0.136, "(010)": 0.171, "(110)": 0.149, "(101)": 0.136, "(011)": 0.149, "(111)": 0.144}}, "r²SCAN with spin–orbit coupling": {"rho_lambda_1e-16_ohm_m2": {"along a": 48.0, "along b": 27.9, "along c": 73.3, "mean": 42.6}, "mean_speed_1e5_m_s": 4.35, "ballistic_conductance_1e15_S_m2": {"(001)": 0.108, "(100)": 0.154, "(010)": 0.227, "(110)": 0.179, "(101)": 0.16, "(011)": 0.193, "(111)": 0.176}}}, "at_0_K": {"Hall_coefficient_1e-10_m3_C": {"r²SCAN": {"equal_mean_free_paths": {"field along a": 25.3, "field along b": 6.33, "field along c": -10.1, "mean": 7.17}, "equal_relaxation_times": {"field along a": 15.8, "field along b": -0.43, "field along c": -16.0, "mean": -0.212}}, "LAK": {"equal_mean_free_paths": {"field along a": 25.1, "field along b": 6.53, "field along c": -11.0, "mean": 6.87}, "equal_relaxation_times": {"field along a": 14.5, "field along b": -1.03, "field along c": -17.1, "mean": -1.21}}, "HSE06": {"equal_mean_free_paths": {"field along a": 28.8, "field along b": 11.3, "field along c": -17.1, "mean": 7.66}, "equal_relaxation_times": {"field along a": 17.0, "field along b": 2.46, "field along c": -19.4, "mean": 0.031}}, "r²SCAN with spin–orbit coupling": {"equal_mean_free_paths": {"field along a": 27.6, "field along b": 9.08, "field along c": -10.5, "mean": 8.74}, "equal_relaxation_times": {"field along a": 18.6, "field along b": 1.39, "field along c": -16.3, "mean": 1.22}}}, "largest_change_of_a_component_with_finer_meshes_and_sheets_in_r²SCAN": {"equal_mean_free_paths": {"1e-10_m3_C": 0.038, "percent_of_the_largest_component": 0.1}, "equal_relaxation_times": {"1e-10_m3_C": 0.011, "percent_of_the_largest_component": 0.1}}}, "copper_calculated_likewise": {"Hall_coefficient_at_295_K_1e-10_m3_C": {"with_the_phonons'_scattering": {"r²SCAN": -0.399, "PBEsol": -0.389, "RPBE": -0.477}, "equal_mean_free_paths": {"r²SCAN": -0.357, "PBEsol": -0.358, "LAK": -0.35, "HSE06": -0.375}, "equal_relaxation_times": {"r²SCAN": -0.452, "PBEsol": -0.453, "LAK": -0.444, "HSE06": -0.472}}, "transverse_magnetoresistance_at_100_T_nm_percent": {"r²SCAN": 0.027, "PBEsol": 0.027, "LAK": 0.027, "HSE06": 0.028}}, "structure_in_r²SCAN": {"conventional_cell": {"lengths_A": [6.072, 9.4162, 10.6954], "angles_deg": [90.0, 90.0, 90.0]}, "primitive_vectors_A": [[0.0, 4.7081, 5.3477], [3.036, 0.0, 5.3477], [3.036, 4.7081, 0.0]], "fractional_sites": [["Sr", 0.75, 0.75, 0.75], ["Sr", 0.5, 0.5, 0.5], ["Ir", 0.119, 0.119, 0.381], ["Ir", 0.381, 0.381, 0.119], ["Ir", 0.131, 0.131, 0.869], ["Ir", 0.869, 0.869, 0.131], ["B", 0.076, 0.424, 0.076], ["B", 0.424, 0.076, 0.424], ["B", 0.174, 0.826, 0.174], ["B", 0.826, 0.174, 0.826]]}, "notes_on_the_results": {"doubts": ["The mean Hall coefficient's sign depends on the scattering: r²SCAN's for equal paths is the opposite of that for equal times, and so may be wrong.", "In r²SCAN its ρλ differs 2.3-fold between directions, so a polycrystal's Hall coefficient can lie far from this mean."]}, "run_times": ["r²SCAN relaxation of the crystal, with a search for lower electronic states, in our DFT code (10 atoms): 199 s on 32 vCPUs (AMD EPYC).", "r²SCAN Fermi sheets at 295 K, with their orbits in a magnetic field, in our DFT code (10 atoms): 239 s on 16 vCPUs (Intel Xeon).", "r²SCAN Fermi sheets at 0 K, with their orbits in a magnetic field, in our DFT code, 2 runs (10 atoms): 69 to 146 s each on 16 vCPUs (Intel Xeon).", "PBEsol Fermi sheets at 295 K, with their orbits in a magnetic field, in our DFT code (10 atoms): 106 s on 16 vCPUs (AMD EPYC).", "LAK Fermi sheets at 295 K, with their orbits in a magnetic field, in our DFT code (10 atoms): 124 s on 16 vCPUs (Intel Xeon).", "LAK Fermi sheets at 0 K, with their orbits in a magnetic field, in our DFT code (10 atoms): 98 s on 16 vCPUs (Intel Xeon).", "HSE06 Fermi sheets at 295 K, with their orbits in a magnetic field, in our DFT code (10 atoms): 185 s on 16 vCPUs (Intel Xeon).", "HSE06 Fermi sheets at 0 K, with their orbits in a magnetic field, in our DFT code (10 atoms): 304 s on 16 vCPUs (Intel Xeon).", "r²SCAN with spin–orbit coupling Fermi sheets at 295 K, with their orbits in a magnetic field, in our DFT code (10 atoms): 162 s on 16 vCPUs (AMD EPYC).", "r²SCAN with spin–orbit coupling Fermi sheets at 0 K, with their orbits in a magnetic field, in our DFT code (10 atoms): 128 s on 16 vCPUs (AMD EPYC)."]}